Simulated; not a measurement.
{"formula": "Bi6ZrO12", "space_group": "R-3", "property": "surface energy and work function", "of": {"face": "(1 4 -5 0)", "termination": "2 Bi (out of Bi6ZrO4), with 2 O at 0.33 Å, 2 O at 0.48 Å, Bi4ZrO4 (out of Bi6ZrO4) at 2.00 Å and 2 O at 2.27 Å beneath it as cut"}, "method": {"name": "r²SCAN on a slab", "program": "dft"}, "notes": ["The cut isn't flat, but goes round some atoms.", "The slab is bare and stoichiometric. A learned potential (PET-OMat) chose its cut and starting positions, from which r²SCAN relaxed it, with its middle held.", "The values leave out spin–orbit coupling.", "The remaining notes are on the crystal's structure and ground state.", "Without a U, r²SCAN can turn an insulating oxide or halide with moments into a metal.", "r²SCAN can give a metal moments that are too large, or that the real one lacks, and can choose the wrong order."], "caution": "Some of these results are doubtful; see the notes after them.", "values": {"surface_energy_J_per_m2": null, "work_function_eV": null}, "structure": {"cell": {"a": 10.237, "c": 9.611}, "sites": [["Bi", "18f", 0.0451, 0.2464, 0.6649], ["Zr", "3a", 0, 0, 0], ["O", "18f", 0.0395, 0.1898, 0.8827], ["O", "18f", 0.0378, 0.2056, 0.3824]], "relaxed_in": "r²SCAN", "starting_structure": "a calculated one from the Alexandria database", "slab": {"atoms": 114, "thickness_A": 11.6, "surface_cell": {"a": 9.61, "b": 15.96, "gamma": 101.6}}}, "ground_state": {"method": "r²SCAN", "program": "dft", "energy_above_hull_meV_per_atom": 91, "magnetic_order": "ferromagnetic", "kind_of_order_is_decided_in_this_method": false}, "notes_on_the_results": {"notes": ["More than 3.5 Å below the face, neighbouring atoms move 0.7 Å against each other as the slab relaxes, so it may no longer be a piece of this crystal. So its figures are unreliable, and none is given as a value.", "The cut breaks 16.0 Bi–O (2.50 to 2.66 Å) bonds per nm², besides 8.0 Bi–O (2.71 Å) contacts, for the two new faces together.", "The remaining notes are on the crystal's structure and ground state.", "The magnetic order is undecided, since the lowest states are too close to rank with confidence.", "The ground state's Fermi level lies about 0.3 eV below a gap of about 3.1 eV, with 2 holes between them for every 19 atoms.", "By the formula's charges, its Bi has a partly filled s shell, so in the real crystal those ions may split into two valences, and have no moments. In our tests the lowest forms of BaBiO₃, SrBiO₃ and BiO₂ had two Bi sites and no moments."], "on_the_method": {"known_error": "None applies, since it gives no value."}}, "run_times": {"this_property": ["The learned potential PET-OMat, first guess at the structure, which DFT may not use (19 atoms): 10 s on 4 vCPUs (Intel Xeon).", "The learned potential PET-OMat, screening and relaxations of candidate slabs, 6 runs: from 10 s (at most 96 atoms) to 7.3 min (at most 96 atoms, 12 faces) on 16 vCPUs, summing to 18 min.", "r²SCAN relaxation in a fixed cell, 8 runs (spin-polarised, cell with vacuum): from 5.0 min (38 atoms, 36 k-points, 10 steps) to 38 min (114 atoms, 12 k-points, 15 steps) on 16 vCPUs, summing to 1.9 h.", "r²SCAN single point, 11 runs: from 68 s (19 atoms, 810 k-points) to 20 min (114 atoms, 24 k-points, spin-polarised, cell with vacuum) on 16 vCPUs, summing to 57 min.", "r²SCAN single point with band energies, 2 runs (cell with vacuum): 2.5 min (38 atoms, 81 k-points, bands at 20 k-points) and 9.3 min (114 atoms, 24 k-points, bands at 14 k-points) on 16 vCPUs (Intel Xeon).", "Together these used 54 vCPU-hours.", "These runs were for 6 cuts of its faces together."]}}